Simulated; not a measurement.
{"formula": "CeNiSn", "space_group": "Pnma", "property": "a calculation that gave no result", "of": {"calculation": "a slab", "settings": {"faces": 3, "most_electrons": 2100, "hybrid_electrons": 1200, "states": true, "thickness": 12, "hybrid": false}, "face": "(1 0 0)"}, "method": {"name": "a slab, for the crystal as relaxed in r²SCAN", "program": "dft"}, "notes": ["The remaining notes are on the crystal's structure and ground state.", "A real form can lie above another if it is made at high pressure or temperature. DFT can also misrank two forms, as r²SCAN puts rutile above anatase, and hcp Co above bcc.", "r²SCAN leaves the 4f electron of trivalent Ce at the Fermi level, which can make an insulator a metal. A partly filled 4f shell has several states in r²SCAN, and a calculation can end in one that is up to 0.1 eV per atom above the lowest.", "r²SCAN can give a metal moments that are too large, or that the real one lacks, and can choose the wrong order."], "caution": "Some of these results are doubtful; see the notes after them.", "structure": {"cell": {"a": 7.575, "b": 4.642, "c": 7.377}, "sites": [["Ce", "4c", 0.0264, 0.25, 0.1935], ["Ni", "4c", 0.312, 0.25, 0.9258], ["Sn", "4c", 0.1809, 0.25, 0.5973]], "relaxed_in": "r²SCAN", "starting_structure": "a measured one from the Crystallography Open Database"}, "ground_state": {"method": "r²SCAN", "program": "dft", "energy_above_hull_meV_per_atom": 27, "magnetic_order": "antiferromagnetic", "kind_of_order_is_decided_in_this_method": false}, "notes_on_the_results": {"notes": ["Those differ slightly, which adds to the error of any difference between the runs, and can by itself fail a check.", "The slab of (1 0 0) gave no values. A run needed more time or memory than it was given.", "The remaining notes are on the crystal's structure and ground state.", "The crystal lies 27 meV per atom above another structure of this formula, one built by analogy with a form of ThNiSn, in space group F-43m.", "The magnetic order is undecided, since the lowest states are too close to rank with confidence."]}, "run_times": {"this_calculation": ["The learned potential PET-OMat, first guess at the structure, which DFT may not use (24 atoms): 12 s on 4 vCPUs (Intel Xeon).", "The learned potential PET-OMat, screening and relaxations of candidate slabs, 3 runs (at most 96 atoms): from 84 s (1 face) to 5.0 min (13 faces) on 16 vCPUs, summing to 8.8 min.", "r²SCAN relaxation in a fixed cell, with its SCF unconverged, 3 runs (spin-polarised, cell with vacuum): from 8.9 min (24 atoms, 32 k-points) to 2.1 h (48 atoms, 24 k-points) on 16 vCPUs (AMD EPYC), summing to 3.3 h.", "r²SCAN relaxation in a fixed cell (24 atoms, 32 k-points, spin-polarised, cell with vacuum, 5 steps): 1.9 h on 32 vCPUs (Intel Xeon).", "r²SCAN relaxation in a fixed cell (48 atoms, 24 k-points, spin-polarised, cell with vacuum, 5 steps): 33 min on 16 vCPUs (AMD EPYC).", "r²SCAN single point, with its SCF unconverged (24 atoms, 72 k-points, spin-polarised, cell with vacuum): 19 min on 16 vCPUs (AMD EPYC).", "r²SCAN single point, with its SCF unconverged, 2 runs (48 atoms, 48 k-points, spin-polarised, cell with vacuum): 39 to 66 min each on 32 vCPUs (Intel Xeon).", "r²SCAN single point (24 atoms, 72 k-points, spin-polarised, cell with vacuum): 92 min on 32 vCPUs (Intel Xeon).", "r²SCAN single point (24 atoms, 504 k-points, spin-polarised): 3.0 min on 16 vCPUs (AMD EPYC).", "r²SCAN single point, out of memory (48 atoms, 48 k-points, spin-polarised, cell with vacuum): 3 s on 32 vCPUs (Intel Xeon).", "r²SCAN relaxation in a fixed cell, out of memory (48 atoms, 24 k-points, spin-polarised, cell with vacuum): 4 s on 32 vCPUs (AMD EPYC).", "Together these used 234 vCPU-hours."]}}